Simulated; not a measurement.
{"formula": "LaPtGaAl2", "space_group": "I4mm", "property": "optical response and colour of a metal", "method": {"name": "r²SCAN", "program": "dft", "known_error": "In our tests on 21 metals, its reflectance near 633 nm missed the measured one by 4 percentage points in the median, but by 19 to 28 in copper, TiN and AuAl₂, and in an earlier test by 38 in VN."}, "notes": ["The spectrum is that of independent particles, without local fields or spin–orbit coupling. The free electrons' damping isn't calculated, but taken as 0.1 eV. The transitions between bands are smeared by 0.1 eV, and their lifetimes, which would smooth peaks and dips, are left out.", "A reflectance is a flat surface's at normal incidence, and the colour is that of its mirror reflection in daylight. They and ε are means over polarisations. The film is free-standing and has that mean ε, and the sunlight is AM1.5G. The sphere is far smaller than the wavelength, and a value for a range is a mean over photon energy.", "r²SCAN misplaces the f levels of La, so the transitions from or to them are unreliable.", "The lowest plasmon is taken as the first energy at which ε₁ rises through zero with an ε₂ under 2, or under 5 if that zero is sharp. The strongest peak of energy loss can lie far higher. Over 8 eV ε₁ often grazes zero, so the plasmon can be many eV wide, and another zero could have counted. Its energy hasn't been tested against measurement."], "values": {"unscreened_plasma_energy_of_free_electrons_eV": 4.38, "least_unscreened_plasma_energy_over_polarisations_eV": 3.61, "polarisation_of_plasmon_and_onset": "across c", "lowest_plasmon_eV": 13.75, "interband_onset_eV": null, "reflectance_percent": {"450 nm": 51, "550 nm": 56, "633 nm": 59, "650 nm": 59}, "permittivity_at_633_nm": {"ε1": -5.1, "ε2": 21}, "interband_ε2": {"0.5 eV": 44, "0.75 eV": 48, "1 eV": 41, "1.25 eV": 26, "1.5 eV": 26, "2 eV": 20, "3 eV": 12, "5 eV": 8.6}, "plasmonic_quality_−ε1/ε2_at_633_nm": 0.24, "colour_CIELAB": {"L*": 79, "a*": 1, "b*": 4, "C*": 4}, "sunlight_absorbed_by_an_opaque_piece_percent": 40, "daylight_through_a_10_nm_film_percent": 25, "width_of_hyperbolic_range_eV": 0.0, "absorption_of_a_small_sphere_in_water_um2_per_um3": {"400 to 700 nm": 17, "700 to 1350 nm": 5.1}, "mean_interband_ε2_from_800_to_2500_nm": 37}, "structure": {"cell": {"a": 4.298, "c": 10.862}, "sites": [["La", "2a", 0, 0, 0], ["Pt", "2a", 0, 0, 0.3553], ["Ga", "2a", 0, 0, 0.5883], ["Al", "4b", 0, 0.5, 0.2403]], "relaxed_in": "r²SCAN", "starting_structure": "a guess, made by putting other elements into another crystal's structure, and relaxing or resizing it with learned potentials"}, "ground_state": {"method": "r²SCAN", "program": "dft", "energy_above_hull_meV_per_atom": 0, "magnetic_order": "none"}, "notes_on_the_results": {"notes": ["The free electrons' plasma energy is 4.38 eV (4.7 across c and 3.6 along c). The plasmon is given for light polarised across c, where the crystal conducts best. That polarisation's ε₁ first rises through zero at 1.29 eV, but with an ε₂ of 27 that is too damped to count as a plasmon. The lowest zero that is sharp, or has little loss, is the plasmon at 13.75 eV.", "Up to 8 eV, the mean ε₂ of the transitions between bands has a local peak of 49 at 0.7 eV. For light polarised across c, the ε₂ of the transitions between bands is already over 1 at 0.3 eV, the lowest energy that is looked at, so no onset is given. A clear window, in which it stays under 1 just above the plasmon, is looked for only where the plasmon lies under 5 eV.", "At 633 nm, depending on the polarisation, it reflects 61% across c and 55% along c, a contrast of 7 points by the unrounded values.", "The absorption of a small sphere of it in water has no strong, clear peak between 0.5 and 5 eV, but rises to 59 μm² per μm³ by 5 eV. The sphere's plasmon needs ε₁ near −3.5 and a small ε₂.", "From 4.09 eV to 4.52 eV, ε₁ is negative for one polarisation and positive for another, and that is the widest of several such stretches. But to count as hyperbolic it has to be larger in size than ε₂ in both, and no such range is 0.05 eV wide. Within that stretch it comes nearest at 4.36 eV, where ε is −0.72 + 7.9i across c and 0.76 + 10i along c."]}, "run_times": {"this_property": ["r²SCAN single point with independent-particle optics (5 atoms, 576 k-points, 47 empty bands): 11 min on 4 vCPUs (AMD EPYC)."]}}